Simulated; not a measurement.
{"formula": "C26H18I2N2Pd", "space_group": "P-1", "property": "refractive index and optical absorption", "method": {"name": "r²SCAN+rVV10 by independent particles, moved to HSE06's gap, without excitons, local fields, phonons or spin–orbit coupling", "program": "dft", "known_error": "In our tests on three crystals of molecules or rare-gas atoms the refractive index was 6 to 9% too high, partly because their relaxed cells are denser than the measured ones."}, "notes": ["If p, d or f levels of I form a band edge, spin–orbit coupling mixes them, which can brighten a weak or forbidden transition, though not one that parity forbids.", "The onsets rest on HSE06's gap, which is too narrow in such crystals, and leave out excitons, which lower a real edge and so take back much of that error, or reverse it. In our two tests, that gap lay 0.3 and 0.4 eV above the measured edge of absorption.", "Coordinates of k are in the reciprocal axes of the conventional cell.", "The remaining notes are on the crystal's structure and ground state.", "With spin–orbit coupling a gap in r²SCAN+rVV10 is usually too narrow, so it needn't be nearer the real one than the gap without."], "caution": "Some of these results are doubtful; see the notes after them.", "structure": {"cell": {"a": 8.782, "b": 8.919, "c": 9.134, "alpha": 113.68, "beta": 116.22, "gamma": 95.32}, "sites": [["N", "2i", 0.0233, 0.0887, 0.2567], ["H", "2i", 0.0418, 0.325, 0.73], ["H", "2i", 0.2688, 0.854, 0.4248], ["H", "2i", 0.2903, 0.1408, 0.0292], ["H", "2i", 0.3321, 0.1671, 0.2804], ["H", "2i", 0.3573, 0.4916, 0.8823], ["H", "2i", 0.3684, 0.4506, 0.1341], ["H", "2i", 0.384, 0.615, 0.4339], ["H", "2i", 0.4389, 0.7873, -0.0171], ["H", "2i", 0.4476, 0.9243, 0.2817], ["Pd", "1a", 0, 0, 0], ["C", "2i", 0.0375, 0.2582, 0.5985], ["C", "2i", 0.1205, 0.8683, 0.562], ["C", "2i", 0.1244, 0.9517, 0.7353], ["C", "2i", 0.1797, 0.2054, 0.4152], ["C", "2i", 0.1897, 0.2972, 0.5909], ["C", "2i", 0.2774, 0.9161, 0.5589], ["C", "2i", 0.2872, 0.0772, 0.8985], ["C", "2i", 0.338, 0.2399, 0.4115], ["C", "2i", 0.3546, 0.423, 0.7522], ["C", "2i", 0.4323, 0.0377, 0.7195], ["C", "2i", 0.4365, 0.1178, 0.8904], ["C", "2i", 0.4955, 0.3601, 0.5709], ["C", "2i", 0.4955, 0.5454, 0.257], ["I", "2i", 0.0469, 0.7075, 0.9846]], "relaxed_in": "r²SCAN+rVV10", "starting_structure": "a measured one from the Crystallography Open Database"}, "values": {"refractive_index_at_long_wavelengths": 2.06, "electronic_permittivity": 4.24, "refractive_index_at_589_nm": 2.24, "refractive_index_at_589_nm_by_polarisation": {"at 29° from b": 2.0, "at 41° from c": 2.21, "at 40° from a": 2.48}, "birefringence_at_long_wavelengths": 0.432, "birefringence_at_589_nm": 0.48, "abbe_number": null, "onset_of_direct_absorption_at_1_per_μm_eV": 2.68, "onset_above_band_gap_eV": 0.13, "onset_of_direct_absorption_at_10_per_μm_eV": 2.82, "direct_absorption_at_589_nm_per_μm": 0, "efficiency_of_an_ideal_solar_cell_0.5_μm_thick_by_direct_absorption_percent": 8.6}, "ground_state": {"method": "r²SCAN+rVV10", "program": "dft", "energy_above_hull_meV_per_atom": 184, "magnetic_order": "none"}, "notes_on_the_results": {"notes": ["Every transition is moved up by 0.80 eV, which makes the least direct gap 2.67 eV, as in HSE06. The band gap in HSE06 is 2.55 eV, and without phonons nothing is absorbed between the two.", "The transition across r²SCAN+rVV10's least direct gap, at a point near k = (−0.19, 0.04, 0.11), is weak: its Kane energy 2|p|²/m is 0.02 eV, as a mean over polarisations. The first transition at that point whose mean Kane energy is 1 eV or more lies 0.57 eV higher.", "The polarisations' onsets lie close together: their spread, from where one reaches 1 per μm to where all do, is 0.03 eV.", "Up to 10 eV, the mean ε₂, smoothed by 0.1 eV, has 6 peaks, of which the lowest in energy and the most prominent are 3.4 at 3.2 eV, 6.7 at 4.2 eV, 5.3 at 4.9 eV and 2.5 at 5.9 eV.", "The mean index rises by 0.2398 from 656 to 486 nm, for an Abbe number of 5.2, which doesn't count, since the crystal absorbs at or near those wavelengths.", "Sunlight (AM1.5G) offers 5.6 mA/cm² above the band gap of 2.55 eV, of which a film 500 nm thick on a mirror, with no reflection at its front, absorbs 4.2 by direct transitions. With only the radiative loss of a perfect absorber with that gap, a film's efficiency would be 8.6%.", "Spin–orbit coupling, which is left out, narrows the least direct gap by 0.22 eV, and may move the onsets by as much.", "The remaining notes are on the crystal's structure and ground state.", "In our tests on crystals of molecules, so narrow a gap in r²SCAN+rVV10 was typically 25 to 40% narrower than HSE06's."]}, "run_times": {"this_property": ["HSE06 single point with band energies (49 atoms, 3×3×3 k-mesh, bands at 9 k-points): 93 s on 32 vCPUs (Intel Xeon).", "r²SCAN+rVV10 single point with independent-particle optics (49 atoms, 36 k-points, 225 bands, k·p interpolation between the k-points): 83 s on 16 vCPUs (Intel Xeon).", "r²SCAN+rVV10 single point with independent-particle optics (49 atoms, 36 k-points, 1 k-point for the optics, 71 empty bands): 61 s on 16 vCPUs (Intel Xeon).", "Together these used 88 vCPU-minutes."]}}